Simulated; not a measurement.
{"formula": "Nb5Ge3", "space_group": "I4/mcm", "property": "relaxed structure and ground state", "method": {"name": "rev-vdW-DF2", "program": "VASP 6.6.1", "in_general": "The crystal is relaxed with density functional theory in VASP, a plane-wave PAW code, using rev-vdW-DF2, a nonlocal van der Waals functional, with spin. DFT starts from a learned potential's guess (PET-MAD or PET-OMat) where that lies near the starting structure, and from the starting structure too where the guess goes far. A few collinear magnetic orders are tried wherever a moment survives, and the relaxation keeps the starting symmetry unless such an order lowers it. All this is at 0 K, for perfectly ordered crystals, without zero-point energy, spin–orbit coupling or a Hubbard U. VASP gives the energies, forces and stresses, and our own optimiser moves the atoms and the cell, with the stress corrected for the finite cutoff."}, "structure": {"cell": {"a": 10.174, "c": 5.134}, "sites": [["Nb", "4b", 0, 0.5, 0.25], ["Nb", "16k", 0.0759, 0.2226, 0], ["Ge", "4a", 0, 0, 0.25], ["Ge", "8h", 0.1655, 0.6655, 0]], "relaxed_in": "rev-vdW-DF2", "starting_structure": "a calculated one from the Materials Project", "before_relaxation": {"space_group": "I4/mcm", "cell": {"a": 10.213, "c": 5.162}, "sites": [["Nb", "4b", 0, 0.5, 0.25], ["Nb", "16k", 0.0757, 0.2223, 0], ["Ge", "4a", 0, 0, 0.25], ["Ge", "8h", 0.1652, 0.6652, 0]]}}, "values": {"volume_Å3_per_atom": 16.61, "density_g_per_cm3": 8.53, "formation_energy_eV_per_atom": -0.49, "band_gap_eV": 0.0, "magnetic_order": "none"}, "notes_on_the_results": {"notes": ["Relaxed Nb₅Ge₃: space group I4/mcm, 16 atoms in the primitive cell, 16.61 Å³ per atom, 8.53 g/cm³", "Neighbours: Nb1 has 10 Nb (2 at 2.57 and 8 at 3.20 Å) and 4 Ge at 2.71 Å. Nb2 has 6 Ge at 2.69 to 2.95 Å and 9 Nb at 2.90 to 3.38 Å. Ge1 has 2 Ge at 2.57 Å and 8 Nb at 2.72 Å. Ge2 has 10 Nb (2 at 2.69, 4 at 2.71 and 4 at 2.95 Å).", "Formation energy: −0.490 eV per atom, from bcc Nb (space group Im-3m) and Ge (space group Fd-3m).", "Magnetism: no moments. No lower state came from starting with parallel spins.", "Band gap (rev-vdW-DF2): none, so it is a metal. The density of states at the Fermi level, averaged over about 0.1 eV, is 0.50 per eV per atom."]}, "run_times": {"this_calculation": ["VASP, rev-vdW-DF2 single point, 4 runs (16 atoms): from 74 s (24 k-points, spin-polarised, light settings) to 3.8 min (96 k-points, spin-polarised, light settings) on 32 vCPUs (AMD EPYC), summing to 8.9 min.", "The learned potential PET-OMat, finite-difference Hessian to precondition DFT's relaxation, 2 runs (16 atoms): 12 s each on 4 vCPUs (AMD EPYC).", "VASP, rev-vdW-DF2 relaxation, 2 runs (16 atoms, 3 steps): 5.2 min (81 k-points) and 10 min (160 k-points) on 32 vCPUs.", "VASP, rev-vdW-DF2 single point with band energies (16 atoms, 160 k-points, bands at 72 k-points): 6.5 min on 32 vCPUs (AMD EPYC).", "Together these used 16 vCPU-hours."]}}